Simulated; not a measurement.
{"formula": "Sc2In3UTe6", "space_group": "C2/m", "property": "band gap", "method": {"name": "HSE06, without phonons or spin–orbit coupling", "program": "dft", "known_error": "In our tests HSE06 left no gap in two magnets that are measured to have one of about 1 eV or more."}, "notes": ["The calculation keeps the crystal's symmetry, so it could miss a gap that needs orbitals or charges to order, or atoms to pair.", "The remaining notes are on the crystal's structure and ground state.", "A partly filled 5f shell has several states in r²SCAN, and a calculation can end in one that is up to 0.1 eV per atom above the lowest, with another gap and another ranking of the magnetic orders. In our tests, r²SCAN's volumes for metals with moments on uranium ran from 4% too small to 7% too large.", "DFT can miss strong correlation in the 5f bands of uranium, so the real states at the Fermi level may be quite different.", "r²SCAN+rVV10 can give a metal moments that are too large, or that the real one lacks, and can choose the wrong order."], "caution": "The crystal's structure or ground state is in some doubt; see the notes after the results.", "values": {"band_gap_eV": 0.0}, "structure": {"cell": {"a": 7.446, "b": 12.851, "c": 8.345, "beta": 107.23}, "sites": [["Sc", "4g", 0, 0.1676, 0], ["In", "2c", 0, 0, 0.5], ["In", "4h", 0, 0.34, 0.5], ["U", "2b", 0, 0.5, 0], ["Te", "4i", 0.2184, 0, 0.2115], ["Te", "8j", 0.2485, 0.3245, 0.2186]], "relaxed_in": "r²SCAN+rVV10", "starting_structure": "a calculated one from the Alexandria database"}, "ground_state": {"method": "r²SCAN+rVV10", "program": "dft", "energy_above_hull_meV_per_atom": 50, "band_gap_eV": 0.0, "band_gap_with_spin_orbit_eV": 0.0, "magnetic_order": "ferromagnetic", "kind_of_order_is_decided_in_this_method": false}, "notes_on_the_results": {"notes": ["The bands touch, cross or nearly do, so any gap is under 0.05 eV.", "The band edges aren't followed once the gap has closed, so how far the bands overlap or have crossed is unknown.", "It isn't counted as a half-metal in HSE06: the majority spin has a gap of 0.05 eV, but the Fermi level lies at or beyond its lower edge.", "The remaining notes are on the crystal's structure and ground state.", "The ground state's moments on uranium are the spins alone, without the orbital moments that spin–orbit coupling brings. The real moments on uranium, and their order, may be quite different, and in many such metals they vanish.", "The magnetic order is undecided, since the lowest states are too close to rank with confidence.", "The ground state's bands, in r²SCAN+rVV10, touch or overlap only slightly, and that functional can close a real gap."]}, "run_times": {"this_property": ["HSE06 single point with band energies, 2 runs (12 atoms, 48 k-points, bands at 5 k-points, spin-polarised): 15 to 29 min each on 32 vCPUs (Intel Xeon).", "PBEsol+U single point, 3 runs (12 atoms, 8 k-points, spin-polarised): 27 s to 4.5 min each on 4 vCPUs (Intel Xeon), summing to 6.4 min.", "PBEsol+U search for the lowest filling of the orbitals (12 atoms, 8 k-points, spin-polarised, light settings): 4.0 min on 4 vCPUs (Intel Xeon).", "Together these used 24 vCPU-hours."]}}